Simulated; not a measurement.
{"formula": "Fe2OsBr8", "space_group": "C2/m", "property": "band gap", "method": {"name": "HSE06, without phonons or spin–orbit coupling", "program": "dft", "known_error": "In our tests on 44 magnetic insulators of 3d metals, HSE06 missed the measured gap, mostly an edge of absorption, by 0.7 eV on average, and was usually too wide."}, "notes": ["The least direct gap is taken within one spin.", "HSE06's band edges were sought on its k-mesh, at points where the ground state's bands lie at or near their edges, and where its own levels pointed to a narrower gap. So a place that symmetry doesn't fix is usually taken from those bands, and is only rough.", "HSE06 can hold up moments and open a false gap in a compound that is really a metal, as many with one d electron or a mixed valence are.", "Spin–orbit coupling, which is left out, may change this gap.", "An atomic sphere holds only a third to three quarters of a 4d or 5d ion's spin.", "Coordinates of k are in the reciprocal axes of the conventional cell.", "The remaining notes are on the crystal's structure and ground state.", "The magnetic orders were compared without spin–orbit coupling, which is strong on Os, and can change which is lowest.", "r²SCAN+U+rVV10 can choose the wrong magnetic order, or give one to a crystal that really has none."], "caution": "The crystal's structure or ground state is in some doubt; see the notes after the results.", "structure": {"cell": {"a": 13.604, "b": 7.296, "c": 6.464, "beta": 90.51}, "sites": [["Fe", "4i", 0.1634, 0, 0.4433], ["Os", "2a", 0, 0, 0], ["Br", "4i", 0.1627, 0, 0.8287], ["Br", "4i", 0.3275, 0, 0.3342], ["Br", "8j", 0.064, 0.2359, 0.2457]], "relaxed_in": "r²SCAN+U+rVV10 (U = 2.5 eV on Fe)", "starting_structure": "a calculated one from the Alexandria database"}, "values": {"band_gap_eV": 1.24, "gap_type": "between opposite spins", "valence_top_at": "zone-boundary point k = (0.5, 0.5, 0)", "conduction_bottom_at": "Γ", "least_direct_gap_eV": 1.49, "least_direct_gap_at": "near k = (0.4, 0.33, 0.1)", "band_gap_with_spin_orbit_eV": null, "sizes_of_the_largest_moments_within_atomic_spheres_μB": {"Fe": 3.49, "Os": 1.3}}, "ground_state": {"method": "r²SCAN+U+rVV10", "program": "dft", "energy_above_hull_meV_per_atom": 103, "band_gap_eV": 0.42, "band_gap_with_spin_orbit_eV": 0.41, "magnetic_order": "ferrimagnetic"}, "notes_on_the_results": {"notes": ["The valence top is in the minority spin, and the conduction bottom in the other.", "HSE06 with spin–orbit coupling isn't set up here for magnets. The change that the coupling makes in r²SCAN+U+rVV10 would leave a gap of 1.23 eV, but what it does to this partly filled shell there needn't hold in HSE06.", "The remaining notes are on the crystal's structure and ground state.", "The crystal's relaxation moved far from the starting structure."]}, "run_times": {"this_property": ["HSE06 single point with band energies (11 atoms, 30 k-points, bands at 7 k-points, spin-polarised): 96 s on 16 vCPUs (Intel Xeon)."]}}